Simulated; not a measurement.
{"formula": "ZnNiGaO4", "space_group": "C2/c", "property": "electronic permittivity and Born charges", "method": {"name": "HSE06 perturbation theory, with the ions held, on the structure from r²SCAN+U (U = 2.4 eV on Ni), in its magnetic order and averaged over that order's domains", "program": "dft", "known_error": "In our tests of HSE06 on 15 magnetic insulators, beside four in which it gave no value or didn't finish, the electronic permittivity was typically 6% from the measured one, and no crystal's mean error was much over 10%, except in two compounds of Eu, whose values were 20 and 51% too high."}, "notes": ["The indices and the reflectance, at normal incidence, hold well below the gap and above the vibrations, and the polarisability is by Clausius and Mossotti's relation. A single permittivity is a mean over directions, and the single index and the reflectance follow from the mean electronic permittivity. The principal indices are listed lowest first, and the birefringence is their spread.", "Tensors have x along a and y in the plane of a and b, and a Born tensor is that of the atom at its site's listed position, with a row for each direction of the field. An element's sites are numbered in the structure's order.", "The structure's stability wasn't tested in HSE06.", "The remaining notes are on the crystal's structure and ground state.", "In our tests on oxides, the gap in r²SCAN with a U missed measured ones by 0.5 eV on average, and was about as often too wide as too narrow.", "r²SCAN+U can choose the wrong magnetic order, or give one to a crystal that really has none.", "With a U, an order of the d orbitals can distort a crystal far more than it really does."], "caution": "Some of these results are doubtful; see the notes after them.", "values": {"electronic_permittivity": 4.79, "refractive_index": 2.19, "principal_refractive_indices": [2.072, 2.21, 2.281], "birefringence": 0.209, "reflectance_below_the_gap": 0.139, "electronic_polarisability_Å3_per_formula_unit": 9.42, "electronic_permittivity_tensor": [[5.18, 0, 0.13], [0, 4.88, 0], [0.13, 0, 4.31]], "born_charges_e": [{"site": "Zn", "mean": 2.36, "tensor": [[2.46, 0, -0.39], [0, 2.41, 0], [-0.14, 0, 2.19]]}, {"site": "Ni", "mean": 2.22, "tensor": [[2.34, 0.44, 0.78], [0.37, 2.15, 0.23], [0.38, 0.28, 2.17]]}, {"site": "Ga", "mean": 3.17, "tensor": [[3.12, 1.12, -0.19], [1.05, 3.17, -0.97], [-0.17, -0.37, 3.21]]}, {"site": "O1", "mean": -1.93, "tensor": [[-2.32, 0.01, 0.05], [-0.07, -1.59, -0.02], [0.07, -0.09, -1.9]]}, {"site": "O2", "mean": -1.94, "tensor": [[-1.64, -0.05, -0.15], [0.07, -2.28, 0.05], [-0.11, 0.02, -1.89]]}]}, "structure": {"cell": {"a": 8.136, "b": 8.109, "c": 5.897, "beta": 133.43}, "sites": [["Zn", "4e", 0, 0.38, 0.25], ["Ni", "4c", 0.25, 0.25, 0], ["Ga", "4a", 0, 0, 0], ["O", "8f", 0.0126, 0.2402, 0.9914], ["O", "8f", 0.2262, 0.0154, 0.9675]], "relaxed_in": "r²SCAN+U (U = 2.4 eV on Ni)", "starting_structure": "a calculated one from the Alexandria database"}, "ground_state": {"method": "r²SCAN+U", "program": "dft", "energy_above_hull_meV_per_atom": 2, "magnetic_order": "antiferromagnetic", "kind_of_order_is_decided_in_this_method": false}, "notes_on_the_results": {"notes": ["Where the gap without exact exchange is narrow or closed, as it is here, HSE06's electronic permittivity can be far off.", "The remaining notes are on the crystal's structure and ground state.", "The crystal's relaxation began in space group Imma with 14 atoms in the primitive cell, and didn't keep that symmetry.", "The magnetic order is undecided, since the lowest states are too close to rank with confidence.", "The gap depends on the order: in r²SCAN+U and on the same k-points, another state, with a net moment of 1.0 μB per formula unit, has a gap that is 0.14 eV narrower.", "Against the structure on which the magnetic orders were first compared, the lowest one's relaxation strains the crystal by up to 3.0% and shifts atoms by up to 0.07 Å."]}, "run_times": {"this_property": ["HSE06 single point (14 atoms, 60 k-points, spin-polarised): 5.8 min on 16 vCPUs (AMD EPYC).", "HSE06 DFPT permittivity and Born charges with their ground state (14 atoms, 60 k-points, further k-points of its own for the field's response, spin-polarised): 5.6 min on 32 vCPUs (AMD EPYC).", "Together these used 4.5 vCPU-hours."]}}